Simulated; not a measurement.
{"formula": "Ba4Ir3O10", "space_group": "P2_1/c", "property": "phonon spectrum", "method": {"name": "harmonic phonons by finite displacements in r²SCAN", "program": "The DFT code for the forces and phonopy 4.13 for the interpolation, with our own scripts for the force constants and sums", "known_error": "In our tests on crystals that r²SCAN makes magnetic metals, the highest optical frequency at Γ, without any longitudinal shift, was typically 4% from the measured one and at worst 19% (12 crystals), but it gave a stable ferromagnet (hcp Co) a large imaginary mode in two programs."}, "notes": ["The force constants are from frozen waves at 8 distinct wavevectors, on a superlattice that is at least 11 Å across.", "The k-mesh stands for a supercell 38 Å across, and not the 48 or more that we aim at in a metal, to keep within our limits on one calculation's memory and time. The softest waves were calculated again with more k-points.", "The electrons are smeared by 0.15 eV, which weakens any anomaly that comes from the Fermi surface.", "The sums over the modes are given whether or not the crystal survives to each temperature, and leave out anharmonicity, thermal expansion, the electrons' part and the spins' part.", "The k-points can move a metal's low modes far: in our tests a denser mesh raised one by half in one metal, and made a large imaginary one real in another.", "The spectrum is that of this magnetic state, and weak moments that the real metal lacks could hide an instability.", "An instability that the Fermi surface causes between the calculated wavevectors could be missed, as could a weak one to a uniform strain.", "The Debye temperature is that of a Debye spectrum with the same mean frequency, and can lie far from the usual one, which rests on the sound waves.", "The dispersion's lines are in the reciprocal axes of the conventional cell, and run from Γ up to the wave that doubles the primitive cell. A point with * is interpolated, which is least sure for the lowest branches, and can make a real mode imaginary. Only the lowest and the highest modes are listed, and … stands for the rest.", "Wavevectors q are in the reciprocal axes of the conventional cell.", "The values leave out spin–orbit coupling.", "The remaining notes are on the crystal's structure and ground state.", "Without a U, r²SCAN can turn an insulating oxide or halide with moments into a metal.", "r²SCAN can give a metal moments that are too large, or that the real one lacks, and can choose the wrong order."], "caution": "Some of these results are doubtful; see the notes after them.", "structure": {"cell": {"a": 7.273, "b": 13.118, "c": 5.786, "beta": 112.56}, "sites": [["Ba", "4e", 0.0834, 0.1373, 0.5355], ["Ba", "4e", 0.4843, 0.1104, 0.2381], ["Ir", "2a", 0, 0, 0], ["Ir", "4e", 0.2411, 0.6499, 0.6332], ["O", "4e", 0.0743, 0.151, 0.0224], ["O", "4e", 0.2224, 0.5256, 0.8393], ["O", "4e", 0.2114, 0.5416, 0.3661], ["O", "4e", 0.2364, 0.7272, 0.9319], ["O", "4e", 0.4697, 0.1493, 0.7297]], "relaxed_in": "r²SCAN", "starting_structure": "a measured one from the Crystallography Open Database"}, "values": {"has_imaginary_modes": false, "highest_frequency_cm-1": 662, "optical_frequencies_at_gamma_cm-1": [47, 52, 52, 55, 58, 58, 65, 71, 78, 84, 85, 89, 90, 93, 98, 99, 104, 106, 112, 112, 113, 115, 119, 120, 123, 125, 127, 130, 133, 136, 141, 141, 144, 152, 156, 160, 161, 167, 173, 180, 180, 212, 213, 217, 220, 227, 229, 242, 250, 256, 277, 281, 300, 301, 302, 310, 312, 315, 328, 332, 336, 338, 347, 349, 351, 351, 354, 405, 414, 419, 420, 424, 425, 430, 442, 443, 460, 471, 482, 504, 522, 529, 531, 534, 547, 548, 548, 561, 565, 566, 567, 567, 602, 616, 637, 647, 650, 660, 661], "frequencies_at_zone_boundary_cm-1": {"q = (0, 1/2, 0)": [27, 27, 29, 29, 50, 50, 58, 58, 66, 66, 72, 72, 79, 79, 85, 85, 98, 98, 102, 102, 109, 109, 111, 111, 115, 115, 123, 123, 127, 127, 133, 133, 137, 137, 144, 144, 152, 152, 161, 161, 168, 168, 185, 185, 212, 212, 214, 214, 226, 226, 242, 242, 278, 278, 283, 283, 301, 301, 313, 313, 323, 323, 334, 334, 340, 340, 351, 351, 354, 354, 410, 410, 422, 422, 423, 423, 435, 435, 452, 452, 477, 477, 513, 513, 532, 532, 540, 540, 548, 548, 560, 560, 568, 568, 584, 584, 631, 631, 648, 648, 660, 660], "q = (1/2, 0, 0)": [40, 43, 46, 50, 56, 57, 58, 76, 76, 77, 80, 83, 83, 84, 85, 91, 91, 96, 97, 99, 103, 107, 108, 112, 112, 112, 115, 119, 120, 121, 125, 134, 135, 136, 140, 143, 144, 158, 159, 163, 167, 177, 180, 186, 208, 212, 217, 220, 228, 228, 237, 242, 261, 277, 284, 295, 299, 300, 311, 317, 320, 327, 328, 338, 344, 345, 349, 349, 358, 361, 399, 411, 412, 417, 425, 427, 430, 441, 447, 464, 465, 477, 500, 518, 521, 532, 536, 542, 547, 549, 558, 566, 567, 580, 586, 602, 611, 632, 649, 650, 660, 660], "q = (1/2, 0, 1/2)": [43, 43, 60, 60, 64, 64, 72, 72, 77, 77, 79, 79, 80, 80, 86, 86, 93, 93, 95, 95, 101, 101, 106, 106, 109, 109, 119, 119, 127, 127, 136, 136, 138, 138, 150, 150, 151, 151, 160, 160, 165, 165, 196, 196, 210, 210, 217, 217, 244, 244, 252, 252, 274, 274, 297, 297, 302, 302, 322, 322, 334, 334, 338, 338, 347, 347, 348, 348, 354, 354, 409, 409, 414, 414, 435, 435, 437, 437, 454, 454, 467, 467, 507, 507, 535, 535, 541, 541, 547, 547, 557, 557, 574, 574, 590, 590, 608, 608, 655, 655, 656, 656], "q = (1/2, 1/2, 0)": [44, 44, 51, 51, 56, 56, 60, 60, 70, 70, 84, 84, 88, 88, 91, 91, 93, 93, 97, 97, 106, 106, 112, 112, 113, 113, 116, 116, 120, 120, 129, 129, 134, 134, 143, 143, 153, 153, 160, 160, 169, 169, 186, 186, 208, 208, 214, 214, 227, 227, 240, 240, 275, 275, 285, 285, 302, 302, 314, 314, 321, 321, 333, 333, 343, 343, 350, 350, 360, 360, 404, 404, 417, 417, 425, 425, 436, 436, 454, 454, 473, 473, 508, 508, 528, 528, 537, 537, 545, 545, 566, 566, 574, 574, 589, 589, 626, 626, 649, 649, 660, 660], "q = (0, 0, 1/2)": [45, 45, 58, 58, 62, 62, 74, 74, 78, 78, 80, 80, 83, 83, 84, 84, 90, 90, 92, 92, 98, 98, 104, 104, 108, 108, 121, 121, 124, 124, 135, 135, 140, 140, 150, 150, 154, 154, 161, 161, 167, 167, 195, 195, 212, 212, 219, 219, 243, 243, 247, 247, 285, 285, 299, 299, 304, 304, 319, 319, 330, 330, 340, 340, 346, 346, 348, 348, 353, 353, 409, 409, 417, 417, 429, 429, 439, 439, 457, 457, 466, 466, 509, 509, 536, 536, 541, 541, 547, 547, 565, 565, 566, 566, 589, 589, 605, 605, 657, 657, 659, 659], "q = (1/2, 1/2, 1/2)": [46, 46, 58, 58, 63, 63, 72, 72, 73, 73, 79, 79, 80, 80, 87, 87, 92, 92, 95, 95, 101, 101, 105, 105, 113, 113, 119, 119, 122, 122, 135, 135, 141, 141, 145, 145, 153, 153, 161, 161, 166, 166, 187, 187, 212, 212, 227, 227, 243, 243, 246, 246, 285, 285, 286, 286, 303, 303, 324, 324, 331, 331, 341, 341, 347, 347, 347, 347, 353, 353, 410, 410, 413, 413, 434, 434, 441, 441, 450, 450, 469, 469, 506, 506, 540, 540, 541, 541, 542, 542, 558, 558, 575, 575, 590, 590, 608, 608, 655, 655, 656, 656], "q = (0, 1/2, 1/2)": [51, 51, 54, 54, 60, 60, 73, 73, 75, 75, 80, 80, 81, 81, 87, 87, 88, 88, 93, 93, 100, 100, 106, 106, 108, 108, 118, 118, 123, 123, 135, 135, 141, 141, 149, 149, 155, 155, 164, 164, 166, 166, 188, 188, 214, 214, 228, 228, 240, 240, 243, 243, 290, 290, 296, 296, 302, 302, 323, 323, 326, 326, 340, 340, 346, 346, 350, 350, 353, 353, 408, 408, 416, 416, 429, 429, 442, 442, 453, 453, 467, 467, 509, 509, 537, 537, 542, 542, 544, 544, 565, 565, 567, 567, 590, 590, 605, 605, 657, 657, 658, 658]}, "dispersion_cm-1": {"(ζ, 0, 0)": {"ζ = 0": [0, 0, 0, 47, 52, 52, 55, 58, 58, 65, 71, 78, 83, 85, 89, 90, 93, "…", 637, 647, 650, 660, 661], "ζ = 1/4*": [28, 28, 45, 48, 54, 56, 58, 60, 62, 72, 76, 79, 83, 85, 86, "…", 635, 648, 650, 660, 661], "ζ = 1/2": [40, 43, 46, 50, 56, 57, 58, 76, 76, 77, 80, 83, 83, 84, 85, 91, "…", 632, 649, 650, 660, 660]}, "(0, ζ, 0)": {"ζ = 0": [0, 0, 0, 47, 52, 52, 55, 58, 58, 65, 71, 78, 83, 85, 89, 90, 93, "…", 637, 647, 650, 660, 661], "ζ = 1/4*": [14, 15, 27, 40, 43, 54, 54, 60, 65, 69, 71, 76, 80, 84, 85, "…", 635, 647, 650, 660, 661], "ζ = 1/2": [27, 27, 29, 29, 51, 51, 58, 58, 66, 66, 72, 72, 79, 79, 85, 85, 98, 98, 102, 102, 109, 109, 111, 111, 115, 115, 123, 123, 127, 127, "…", 568, 568, 584, 584, 631, 631, 648, 648, 660, 660]}, "(0, 0, ζ)": {"ζ = 0": [0, 0, 0, 47, 52, 52, 55, 58, 58, 65, 71, 78, 83, 85, 89, 90, 93, "…", 637, 647, 650, 660, 661], "ζ = 1/4*": [32, 36, 50, 52, 52, 60, 61, 62, 70, 70, 73, 81, 82, 83, 87, "…", 627, 652, 653, 658, 661], "ζ = 1/2": [45, 45, 58, 58, 62, 62, 74, 74, 78, 78, 80, 80, 83, 83, 84, 84, 90, 90, 92, 92, 98, 98, 104, 104, 108, 108, 121, 121, 124, 124, "…", 566, 566, 589, 589, 605, 605, 657, 657, 659, 659]}}, "density_of_states": {"bin_width_cm-1": 40, "percent_of_modes": [1, 10, 16, 11, 5, 6, 3, 6, 10, 0, 7, 4, 2, 7, 5, 2, 4]}, "mean_frequency_cm-1": 286, "mean_frequency_by_element_cm-1": {"Ba": 97, "Ir": 180, "O": 393}, "debye_temperature_of_the_mean_frequency_K": 548, "widest_gap_cm-1": 38, "branch_groups": [{"branches": 44, "range_cm-1": [0, 200], "kinetic_energy_percent": {"Ba": 54, "Ir": 31, "O": 15}}, {"branches": 26, "range_cm-1": [206, 361], "kinetic_energy_percent": {"O": 89, "Ir": 10}}, {"branches": 12, "range_cm-1": [399, 482], "kinetic_energy_percent": {"O": 93}}, {"branches": 16, "range_cm-1": [500, 637], "kinetic_energy_percent": {"O": 94}}, {"branches": 4, "range_cm-1": [647, 662], "kinetic_energy_percent": {"O": 97}}], "zero_point_energy_meV_per_atom": 53.2, "vibrational_free_energy_meV_per_atom": {"50 K": 53, "100 K": 50, "200 K": 35, "298 K": 13, "600 K": -95, "1000 K": -295}, "vibrational_entropy_J_per_K_mol_atoms": {"50 K": 3.0, "100 K": 8.6, "200 K": 18.4, "298 K": 26.0, "600 K": 41.6, "1000 K": 53.9}, "isochoric_heat_capacity_J_per_K_mol_atoms": {"50 K": 5.5, "100 K": 10.8, "200 K": 17.4, "298 K": 20.6, "600 K": 23.6, "1000 K": 24.5}, "isochoric_specific_heat_at_298_K_J_per_g_K": 0.272, "mean_on_site_force_constant_N_per_m": {"Ba": 88, "Ir": 558, "O": 169}, "rms_displacement_along_one_axis_at_298_K_Å": {"Ba": 0.095, "Ir": 0.064, "O": 0.096}, "rms_displacement_along_one_axis_at_0_K_Å": {"Ba": 0.038, "Ir": 0.027, "O": 0.059}, "rms_displacement_by_axis_at_298_K_Å": {"Ba": {"a": 0.08, "b": 0.111, "c": 0.091}, "Ir": {"a": 0.064, "b": 0.063, "c": 0.065}, "O": {"a": 0.093, "b": 0.102, "c": 0.094}}}, "ground_state": {"method": "r²SCAN", "program": "dft", "energy_above_hull_meV_per_atom": 0, "magnetic_order": "ferromagnetic", "kind_of_order_is_decided_in_this_method": false}, "notes_on_the_results": {"notes": ["The zone's boundary is listed only where a wave doubles the cell. The softest mode there has 45% of its kinetic energy on Ba, 43% on Ir and 12% on O, and moves the atoms mostly along c.", "It's calculated as a metal, without LO–TO splitting, so if the real crystal has a gap, the top of each band of modes may be too low.", "The forces are those of its calculated ferromagnetic order at 0 K.", "The remaining notes are on the crystal's structure and ground state.", "The magnetic order is undecided, since the lowest states are too close to rank with confidence.", "Spin–orbit coupling takes the ground state's density of states at the Fermi level from 0.24 to 0.36 per eV per atom.", "Spin–orbit coupling takes the ground state's largest spin moment from 0.21 to 0.08 μB."]}, "run_times": {"this_property": ["r²SCAN single point, 267 runs (spin-polarised): from 61 s (34 atoms, 96 k-points) to 12 min (68 atoms, 48 k-points) on 16 vCPUs, summing to 18 h.", "phonopy, phonon spectrum and thermal properties from given force constants (34 atoms): 3 s on 4 vCPUs (Intel Xeon).", "phonopy, phonon density of states from given force constants (34 atoms): 2 s on 4 vCPUs (Intel Xeon).", "phonopy, phonon dispersion from given force constants (34 atoms): 1 s on 4 vCPUs (Intel Xeon).", "Together these used 296 vCPU-hours."]}}